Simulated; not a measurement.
{"formula": "CaCuVTe3", "space_group": "P2_1/m", "property": "plasma frequency and Fermi velocity", "method": {"name": "r²SCAN+rVV10", "program": "The DFT code and BoltzTraP2 26.3.1", "known_error": "In our tests on 28 metals, its plasma frequencies missed the measured ones by 13% in the median and were mostly too high, most of all in the magnets Fe and FeSn, at 1.7 and 2.6 times the measured."}, "notes": ["BoltzTraP2 interpolated the bands from 512 irreducible k-points. The sums over the Fermi surface are at 300 K, without spin–orbit coupling. The plasma frequency is Drude's, unscreened. All electrons are taken to have one mean free path λ, which isn't calculated. Correlations that make electrons heavier are left out.", "These are the figures of the magnetic order that is given, and can change much with that order.", "The remaining notes are on the crystal's structure and ground state.", "r²SCAN+rVV10 can give a metal moments that are too large, or that the real one lacks, and can choose the wrong order."], "values": {"plasma_frequency_eV": 1.07, "rms_fermi_velocity_1e5_m_per_s": 1.46, "resistivity_times_mean_free_path_1e-16_ohm_m2": 69.2, "lowest_plasma_frequency_eV": 0.84, "highest_plasma_frequency_eV": 1.26, "resistivity_times_mean_free_path_along_best_axis_1e-16_ohm_m2": 54.8, "resistivity_times_mean_free_path_along_worst_axis_1e-16_ohm_m2": 98.6, "spin_polarisation_of_current_percent": 56}, "structure": {"cell": {"a": 8.059, "b": 4.083, "c": 9.47, "beta": 104.55}, "sites": [["Ca", "2e", 0.2051, 0.25, 0.2582], ["Cu", "2e", 0.0762, 0.25, 0.5825], ["V", "2e", 0.6807, 0.25, 0.1701], ["Te", "2e", 0.0967, 0.25, 0.8603], ["Te", "2e", 0.564, 0.25, 0.86], ["Te", "2e", 0.7399, 0.25, 0.4691]], "relaxed_in": "r²SCAN+rVV10", "starting_structure": "a calculated one from the Open Quantum Materials Database"}, "ground_state": {"method": "r²SCAN+rVV10", "program": "dft", "energy_above_hull_meV_per_atom": 82, "magnetic_order": "ferromagnetic"}, "notes_on_the_results": {"notes": ["The plasma frequency is 1.26 eV along b, 1.07 at 17° from [101] and 0.84 at 8° from [10−1], with a root mean square of 1.07.", "The resistivity times λ is 54.8 × 10⁻¹⁶ Ω m² along b, 66.9 at 22° from [101] and 98.6 at 12° from [10−1], with a harmonic mean of 69.2.", "The mean plasma frequency is 0.94 eV for the majority spin and 0.50 eV for the minority spin, which add in squares. In these sums the two spins have 0.47 and 0.05 states per eV and atom, with root-mean-square velocities of 1.36 and 2.18 × 10⁵ m/s. With one relaxation time, the current's spin polarisation is 56%, in favour of the majority spin."]}, "run_times": {"this_property": ["r²SCAN+rVV10 single point with band energies, 5 runs (12 atoms, 320 k-points, spin-polarised): from 52 s (bands at 72 k-points) to 82 s (bands at 320 k-points) on 16 vCPUs (AMD EPYC), summing to 6.0 min.", "BoltzTraP2, band interpolation and Boltzmann transport, 3 runs (12 atoms, 10 bands): from 4 s (72 irreducible k-points) to 4 s (512 irreducible k-points) on 4 vCPUs (AMD EPYC), summing to 12 s.", "Together these used 96 vCPU-minutes."]}}